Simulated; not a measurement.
{"formula": "Na3Si17", "space_group": "Fd-3m", "property": "relaxed structure and ground state", "method": {"name": "PBEsol", "program": "dft", "in_general": "The crystal is relaxed with density functional theory in a plane-wave PAW code, using PBEsol, a GGA functional, with spin. DFT starts from a learned potential's guess (PET-MAD or PET-OMat) where that lies near the starting structure, and from the starting structure too where the guess goes far. A few collinear magnetic orders are tried wherever a moment survives, and the relaxation keeps the starting symmetry unless such an order lowers it. All this is at 0 K, for perfectly ordered crystals, without zero-point energy, spin–orbit coupling, a Hubbard U or long-range dispersion forces."}, "values": {"volume_Å3_per_atom": 19.8, "density_g_per_cm3": 2.29, "formation_energy_eV_per_atom": -0.027, "band_gap_eV": 0.0, "magnetic_order": "none"}, "structure": {"origin_choice": 2, "cell": {"a": 14.687}, "sites": [["Na", "8a", 0.125, 0.125, 0.125], ["Na", "16d", 0.5, 0.5, 0.5], ["Si", "8b", 0.375, 0.375, 0.375], ["Si", "32e", 0.282, 0.282, 0.282], ["Si", "96g", 0.0675, 0.0675, 0.8713]], "relaxed_in": "PBEsol", "starting_structure": "a measured one from the Crystallography Open Database", "before_relaxation": {"space_group": "Fd-3m", "origin_choice": 2, "cell": {"a": 14.716}, "sites": [["Na", "8a", 0.125, 0.125, 0.125], ["Na", "16d", 0.5, 0.5, 0.5], ["Si", "8b", 0.375, 0.375, 0.375], ["Si", "32e", 0.282, 0.282, 0.282], ["Si", "96g", 0.0674, 0.0674, 0.8712]]}}, "measured": ["Measured at an unlisted temperature: a = 14.716 Å (Stefanoski et al., Crystal Growth & Design, 2013; COD 4507227). The relaxed volume is 0.6% smaller. In the measured cell, the relaxed fractional coordinates put every atom within 0.01 Å of its measured place."], "notes_on_the_results": {"notes": ["Relaxed Na₃Si₁₇: space group Fd-3m, 40 atoms in the primitive cell, 19.80 Å³ per atom, 2.29 g/cm³", "Neighbours: Na1 has 28 Si (12 at 3.91, 4 at 3.99 and 12 at 4.00 Å). Na2 has 20 Si (2 at 3.18, 6 at 3.27 and 12 at 3.37 Å). Si1 has 4 Si at 2.37 Å and 4 Na at 3.18 Å. Si2 has 4 Si at 2.37 Å and 3 Na at 3.27 Å. Si3 has 4 Si (2 at 2.35, 1 at 2.37 and 1 at 2.39 Å) and 2 Na at 3.37 Å [2 more Na at 3.91 to 4.00 Å].", "Formation energy: −0.027 eV per atom, from bcc Na (space group Im-3m) and Si (space group Fd-3m).", "Magnetism: no moments survive from a start with parallel spins.", "Band gap (PBEsol): none, so it is a metal. Its Fermi level lies about 0.8 eV above a gap of about 0.7 eV, with 6 electrons between them for every 40 atoms. The density of states at the Fermi level, averaged over about 0.1 eV, is 0.30 per eV per atom."]}, "run_times": {"this_calculation": ["The learned potential PET-MAD, first guess at the structure, which DFT may not use (40 atoms): 10 s on 4 vCPUs (Intel Xeon).", "PBEsol single point, 2 runs (40 atoms): 17 s (4×4×4 k-mesh, light settings) and 33 s (16 k-points, spin-polarised) on 4 vCPUs (Intel Xeon).", "PBEsol single point (40 atoms, 4×4×4 k-mesh, spin-polarised, light settings): 10 s on 16 vCPUs (Intel Xeon).", "PBEsol relaxation, 2 runs (40 atoms): 7 s (5×5×5 k-mesh, 3 steps) and 10 s (4×4×4 k-mesh, 5 steps) on 16 vCPUs (AMD EPYC).", "PBEsol single point with band energies (40 atoms, 4×4×4 k-mesh, bands at 32 k-points): 17 s on 16 vCPUs (AMD EPYC).", "Together these used 16 vCPU-minutes."]}}